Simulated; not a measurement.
{"formula": "Sr3V(BO3)3", "space_group": "R-3", "property": "refractive index and optical absorption", "method": {"name": "r²SCAN+U by independent particles, moved to HSE06's gap, without excitons, local fields, phonons or spin–orbit coupling", "program": "dft", "known_error": "We have no test on magnets, and in our tests on 54 other crystals with direct gaps over 1.2 eV, it missed the refractive index measured below the gap by 3% on average."}, "notes": ["The onsets share the error of HSE06's gap. In our tests on seven magnetic oxides of Ti or V, HSE06's gap was 0.9 to 2.2 eV wider than the measured one.", "Coordinates of k are in the reciprocal axes of the conventional cell.", "The remaining notes are on the crystal's structure and ground state.", "In our tests on oxides, the gap in r²SCAN with a U missed measured ones by 0.5 eV on average, and was about as often too wide as too narrow.", "r²SCAN+U can choose the wrong magnetic order, or give one to a crystal that really has none."], "caution": "Some of these results are doubtful; see the notes after them.", "structure": {"cell": {"a": 12.002, "c": 9.068}, "sites": [["Sr", "18f", 0.0397, 0.4721, 0.306], ["V", "3a", 0, 0, 0], ["V", "3b", 0, 0, 0.5], ["B", "18f", 0.0551, 0.1875, 0.2319], ["O", "18f", 0.0099, 0.2652, 0.1838], ["O", "18f", 0.0276, 0.8796, 0.1383], ["O", "18f", 0.0486, 0.159, 0.3809]], "relaxed_in": "r²SCAN+U (U = 1 eV on V)", "starting_structure": "a guess, made by putting other elements into another crystal's structure, and relaxing or resizing it with learned potentials"}, "values": {"refractive_index_at_long_wavelengths": 1.75, "electronic_permittivity": 3.06, "refractive_index_at_589_nm": 1.77, "refractive_index_at_589_nm_by_polarisation": {"across c": 1.76, "along c": 1.79}, "birefringence_at_long_wavelengths": 0.023, "birefringence_at_589_nm": 0.026, "abbe_number": 55, "onset_of_direct_absorption_at_1_per_μm_eV": 5.01, "onset_above_band_gap_eV": 1.79, "onset_of_direct_absorption_at_10_per_μm_eV": 7.05, "direct_absorption_at_589_nm_per_μm": 0, "efficiency_of_an_ideal_solar_cell_0.5_μm_thick_by_direct_absorption_percent": 0.2}, "ground_state": {"method": "r²SCAN+U", "program": "dft", "energy_above_hull_meV_per_atom": 0, "magnetic_order": "ferromagnetic", "kind_of_order_is_decided_in_this_method": false}, "notes_on_the_results": {"notes": ["Every transition is moved up by 1.69 eV, which makes the least direct gap 3.24 eV, as in HSE06. That is also its band gap, to within 0.02 eV.", "The transition across r²SCAN+U's least direct gap, at the zone-boundary point k = (0.5, 0.5, 0), is forbidden or nearly so: its Kane energy 2|p|²/m is under 0.01 eV. No transition at that point up to 3.0 eV higher has a mean Kane energy of 1 eV.", "Direct absorption that is under 1 per μm, but can still matter in a thick piece, begins at the least direct gap of 3.24 eV.", "The polarisations' onsets lie close together: their spread, from where one reaches 1 per μm to where all do, is 0.01 eV.", "Up to 10 eV, the mean ε₂, smoothed, has peaks of 0.51 at 5.2 eV and 0.45 at 6.0 eV.", "The shift exceeds the gap that it corrects, so the strength of the absorption near the edge is uncertain. Where that absorption is strong, the index is uncertain too, even at long wavelengths. In a magnet one shift for all transitions is crude, and those within an ion's own shell, which colour many such crystals, are missing.", "The remaining notes are on the crystal's structure and ground state.", "The magnetic order is undecided, since the lowest states are too close to rank with confidence."]}, "run_times": {"this_property": ["HSE06 single point with band energies, 2 runs (32 atoms, 3×3×3 k-mesh, bands at 3 k-points, spin-polarised): 4.6 to 10 min each on 16 vCPUs (AMD EPYC).", "PBEsol+U single point, 2 runs (32 atoms, 2×2×2 k-mesh, spin-polarised): 19 to 33 s each on 4 vCPUs (AMD EPYC).", "PBEsol+U search for the lowest filling of the orbitals (32 atoms, 2×2×2 k-mesh, spin-polarised, light settings): 5.0 min on 4 vCPUs (AMD EPYC).", "r²SCAN+U single point with independent-particle optics, 2 runs (32 atoms, 128 k-points, spin-polarised): 67 s (1 k-point for the optics, 84 empty bands) and 42 min (126 empty bands) on 16 vCPUs (AMD EPYC).", "Together these used 16 vCPU-hours."]}}